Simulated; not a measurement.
{"formula": "Y2TiTaSi2", "space_group": "P-4m2", "property": "orbital make-up of the electronic states", "method": {"name": "r²SCAN, with Löwdin's projections of the states", "program": "our DFT code", "known_error": "In our tests on 61 crystals, our DFT code and VASP agreed within 0.05 eV on a centre and 1 point on a share nine times in ten, but another choice of orbitals often changes a share by 10 to 60% of itself, and typically moves a centre by 0.1 eV, or by 0.3 for an early metal's d and 0.7 for a metal's p."}, "notes": ["Our DFT code projects the states on free atoms' orbitals, made orthogonal by Löwdin's method, and our own script averages over energy, so counts and shares are approximate.", "A shell's centre is the mean energy of the middle 80% of its filled states, over all its element's atoms, and its marks are the means around their 10% and 90% points. Its count includes its share of the bonds, so a formally empty shell has one too.", "Energies are from the Fermi level, and states are counted down to −17 eV. A shell may have gaps between its marks, so its centre is a mean and needn't be a level. Weight in a distant band can pull a mark far out, and the centre too.", "Densities of states are of both spins, and are converged to about 5%, except beside narrow peaks and in dips. Those at the Fermi level are averaged over about 0.1 eV, so beside a steep edge they take in its tail.", "The rest of the states lies in shells that aren't named, such as most elements' outer s, or in no orbital, as between the atoms. Most metals' empty p shells aren't projected on, so their neighbours' counts and shares take in part of that weight.", "The d shell of Y is wide enough to take in part of the neighbours' states, so its weight in the filled states and at the Fermi level can be too high.", "These states are calculated without spin–orbit coupling, which would split Ta 5d."], "caution": "The crystal's structure or ground state is in some doubt; see the notes after the results.", "structure": {"cell": {"a": 4.003, "c": 7.717}, "sites": [["Y", "2g", 0, 0.5, 0.3473], ["Ti", "1a", 0, 0, 0], ["Ta", "1b", 0.5, 0.5, 0], ["Si", "2g", 0, 0.5, 0.765]], "relaxed_in": "r²SCAN", "starting_structure": "a calculated one from the Open Quantum Materials Database"}, "values": {"filled_shells": {"Y 4d": {"electrons_per_atom": 2.1, "centre_eV": -1.81, "lower_mark_eV": -5.9, "upper_mark_eV": -0.3}, "Ti 3d": {"electrons_per_atom": 2.9, "centre_eV": -1.3, "lower_mark_eV": -4.0, "upper_mark_eV": -0.2}, "Ta 5d": {"electrons_per_atom": 4.1, "centre_eV": -1.69, "lower_mark_eV": -4.6, "upper_mark_eV": -0.4}, "Si 3p": {"electrons_per_atom": 3.2, "centre_eV": -2.45, "lower_mark_eV": -4.1, "upper_mark_eV": -0.8}}, "states_at_the_fermi_level_per_eV_per_atom": 0.55, "mean_states_per_eV_per_atom_in_ranges_from_the_fermi_level": {"−1.5 to 0 eV": 0.87, "−0.3 to 0 eV": 0.68, "0 to 0.3 eV": 0.51, "0 to 1.5 eV": 0.56}, "shares_at_the_fermi_level_percent": {"Y 4d": 33, "Ti 3d": 29, "Ta 5d": 25, "Si 3p": 7, "the rest": 7}, "states_at_the_fermi_level_per_eV_per_atom_of_its_element": {"Y 4d": 0.54, "Ti 3d": 0.94, "Ta 5d": 0.82, "Si 3p": 0.11}}, "ground_state": {"method": "r²SCAN", "program": "our DFT code", "energy_above_hull_meV_per_atom": 19, "magnetic_order": "antiferromagnetic"}, "notes_on_the_results": {"notes": ["Within 1.5 eV of the Fermi level the density of states, per eV and atom and averaged over about 0.1 eV, is highest (1.57) at −0.90 eV. It stays above half of that from −1.08 to −0.23 eV. Within 1.5 eV of the Fermi level it is lowest (0.28) at −1.45 eV.", "The remaining notes are on the crystal's structure and ground state.", "Only some starts reach its moments, and DFT often gives such a metal moments that the real one lacks, so this one's may not be real."]}, "run_times": {"this_property": ["Our DFT code, r²SCAN single point with density of states (12 atoms, 243 k-points, 1,280-point k-mesh for the density of states, spin-polarised): 52 s on 16 vCPUs (AMD EPYC)."]}}